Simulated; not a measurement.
{"formula": "TiS3", "space_group": "P2_1/m", "property": "relaxed structure and ground state", "method": {"name": "r²SCAN", "program": "dft", "in_general": "The crystal is relaxed with density functional theory in a plane-wave PAW code, using r²SCAN, a meta-GGA functional, with spin. DFT starts from a learned potential's guess (PET-MAD or PET-OMat) where that lies near the starting structure, and from the starting structure too where the guess goes far. A few collinear magnetic orders are tried wherever a moment survives, and the relaxation keeps the starting symmetry unless such an order lowers it. All this is at 0 K, for perfectly ordered crystals, without zero-point energy, spin–orbit coupling, a Hubbard U or long-range dispersion forces."}, "structure": {"cell": {"a": 5.037, "b": 3.415, "c": 9.045, "beta": 97.43}, "sites": [["Ti", "2e", 0.2157, 0.25, 0.3515], ["S", "2e", 0.0256, 0.25, 0.8154], ["S", "2e", 0.6221, 0.25, 0.8163], ["S", "2e", 0.7386, 0.25, 0.4514]], "relaxed_in": "r²SCAN", "starting_structure": "a measured one from the Crystallography Open Database", "before_relaxation": {"space_group": "P2_1/m", "cell": {"a": 4.948, "b": 3.379, "c": 8.748, "beta": 97.62}, "sites": [["Ti", "2e", 0.2128, 0.25, 0.349], ["S", "2e", 0.0386, 0.25, 0.8236], ["S", "2e", 0.6117, 0.25, 0.827], ["S", "2e", 0.7399, 0.25, 0.4486]]}}, "values": {"volume_Å3_per_atom": 19.28, "density_g_per_cm3": 3.1, "formation_energy_eV_per_atom": -1.132, "cohesive_energy_eV_per_atom": 4.52, "band_gap_eV": 0.48, "least_direct_gap_eV": 0.49, "magnetic_order": "none"}, "measured": ["Measured at 293 K: a = 4.948 Å, b = 3.379 Å, c = 8.748 Å and β = 97.62° (Lipatov et al., Nanoscale, 2015; COD 1520546). The relaxed volume is 6.4% larger. In the measured cell, the relaxed fractional coordinates put every atom within 0.12 Å of its measured place. One S atom's nearest S in the measured crystal lies at 2.12 Å, and in the relaxed one those two lie 2.03 Å apart. Either the calculation or the measurement may be at fault, since published coordinates are often much less sure than the cell."], "notes_on_the_results": {"notes": ["Relaxed TiS₃: space group P2_1/m, 8 atoms in the primitive cell, 19.28 Å³ per atom, 3.10 g/cm³", "Neighbours: Ti has 8 S (2 at 2.46, 4 at 2.49 and 2 at 2.67 Å). S1 has 1 S at 2.03 Å and 2 Ti at 2.49 Å. S2 has 1 S at 2.03 Å and 2 Ti at 2.49 Å. S3 has 4 Ti (2 at 2.46 and 2 at 2.67 Å). The shortest Ti–Ti distance is 3.41 Å.", "The strongest bonds, judged by their lengths, form layers, and the shortest contact between those is S–S at 3.79 Å.", "Formation energy: −1.132 eV per atom, from ω-Ti (space group P6/mmm, lower in r²SCAN than its usual form) and orthorhombic S₈ (space group Fddd).", "Magnetism: no moments. No lower state came from starting with parallel or opposed spins.", "Band gap (r²SCAN): 0.48 eV, indirect, from Γ to the zone-boundary point k = (0, 0, 0.5). The least direct gap is 0.49 eV, at the zone-boundary point k = (0, 0, 0.5). Here k is in the reciprocal axes of the conventional cell."]}, "run_times": {"this_calculation": ["r²SCAN single point, 4 runs (8 atoms): from 7 s (80 k-points, light settings) to 47 s (80 k-points, spin-polarised, light settings) on 4 vCPUs (Intel Xeon), summing to 94 s.", "r²SCAN relaxation, 2 runs (8 atoms): 8 s (252 k-points, 2 steps) and 16 s (126 k-points, 8 steps) on 16 vCPUs.", "r²SCAN single point with band energies (8 atoms, 150 k-points, bands at 244 k-points): 6 s on 16 vCPUs (AMD EPYC).", "r²SCAN single point with band energies, 2 runs (8 atoms, 150 k-points): 12 s (bands at 11 k-points) and 13 s (bands at 22 k-points) on 4 vCPUs (Intel Xeon).", "Together these used 16 vCPU-minutes."]}}